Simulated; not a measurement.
{"formula": "CaTiIr2Ge", "space_group": "I-4m2", "property": "band gap", "method": {"name": "HSE06, without phonons or spin–orbit coupling", "program": "dft", "known_error": "In our tests HSE06 closed several narrow gaps, of up to 0.3 eV, and an optical one of 0.75 eV. A zero can also be false where the real crystal has a lower symmetry."}, "values": {"band_gap_eV": 0.0, "band_gap_with_spin_orbit_eV": null}, "structure": {"cell": {"a": 4.053, "c": 11.252}, "sites": [["Ca", "2a", 0, 0, 0], ["Ti", "2c", 0, 0.5, 0.25], ["Ir", "4e", 0, 0, 0.3851], ["Ge", "2d", 0, 0.5, 0.75]], "relaxed_in": "r²SCAN", "starting_structure": "a calculated one from the Open Quantum Materials Database"}, "ground_state": {"method": "r²SCAN", "program": "dft", "energy_above_hull_meV_per_atom": 85, "band_gap_eV": 0.0, "band_gap_with_spin_orbit_eV": 0.0, "magnetic_order": "none"}, "notes_on_the_results": {"notes": ["HSE06 with spin–orbit coupling wasn't run, since so plain a metal would have no gap with it either."]}, "run_times": {"this_property": ["HSE06 single point with band energies (5 atoms, 147 k-points, bands at 8 k-points): 16 s on 16 vCPUs (AMD EPYC)."]}}